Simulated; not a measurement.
{"formula": "Mg3Mn2Si4O14", "space_group": "C2/c", "property": "magnetic ground state among collinear orders", "method": {"name": "r²SCAN+U (U = 1.7 eV on Mn)", "program": "dft", "known_error": "On oxides and halides with a U in our tests, it told rightly whether a magnet has a net moment or is an antiferromagnet in 158 of 184, missed measured ordered moments by 0.3 μB on average, and gave an order to 10 of 11 that really have none. Its competing phases and elements may have used any of our builds. Put on one zero, their energies agreed within 0.13 meV per atom in nine of ten, but about one magnetic run in fifty ended in another state."}, "notes": ["The moments are spins alone, and a site's is that within a sphere whose radius is about 0.4 of its atom's shortest bond.", "A label such as Mn1 counts that element's sites, in the structure's order.", "In our tests on oxides, the gap in r²SCAN with a U missed measured ones by 0.5 eV on average, and was about as often too wide as too narrow."], "caution": "Some of these results are doubtful; see the notes after them.", "structure": {"cell": {"a": 16.898, "b": 7.555, "c": 9.869, "beta": 124.35}, "sites": [["Mg", "4e", 0, 0.3918, 0.25], ["Mg", "8f", 0.1667, 0.0942, 0.3855], ["Mn", "4a", 0, 0, 0], ["Mn", "4e", 0, 0.7881, 0.25], ["Si", "8f", 0.1182, 0.3683, 0.1045], ["Si", "8f", 0.1847, 0.2638, 0.7032], ["O", "8f", 0.0467, 0.4102, 0.9107], ["O", "8f", 0.0707, 0.0409, 0.912], ["O", "8f", 0.0709, 0.2445, 0.1773], ["O", "8f", 0.1119, 0.1151, 0.6932], ["O", "8f", 0.1514, 0.4582, 0.7244], ["O", "8f", 0.1989, 0.2781, 0.5563], ["O", "8f", 0.2135, 0.2839, 0.1268]], "relaxed_in": "r²SCAN+U (U = 1.7 eV on Mn)", "starting_structure": "a calculated one from the Materials Project"}, "values": {"magnetic_order": "ferromagnetic", "kind_of_order_is_decided_in_this_method": false, "net_moment_μB_per_formula_unit": 8.0, "magnetisation_T": 0.36, "site_moments_μB": {"Mn1": 3.27, "Mn2": 3.32, "O3": 0.03, "O4": 0.03}, "list_of_orders": [{"order": "spins opposed in none of the Mn1–Mn2 pairs at 2.94 Å, all at 6.45 Å and half of the Mn2–Mn2 pairs at 7.00 Å", "energy_meV_per_magnetic_atom": 0.0}, {"order": "parallel spins", "energy_meV_per_magnetic_atom": 0}, {"order": "spins opposed in none of the Mn1–Mn2 pairs at 2.94 Å, none at 6.45 Å and all of the Mn2–Mn2 pairs at 7.00 Å", "energy_meV_per_magnetic_atom": 0.0}, {"order": "spins opposed in all of the Mn1–Mn2 pairs at 2.94 Å, all at 6.45 Å and none of the Mn2–Mn2 pairs at 7.00 Å", "energy_meV_per_magnetic_atom": 12.2}]}, "ground_state": {"method": "r²SCAN+U", "program": "dft", "energy_above_hull_meV_per_atom": 76}, "notes_on_the_results": {"notes": ["By their coarse meshes of k-points, the list's energies can be several meV off.", "The magnetic order is undecided, since the lowest states are too close to rank with confidence. One of them has opposed spins and no net moment, and the values are for another.", "This is the lowest state found from 12 collinear starts. The list's distances and energies, per Mn, are from rougher runs with fewer k-points, on the structure relaxed from parallel spins. With the full k-points, and relaxed only where that promised a gain, the best other state lies within 0.1 meV per Mn of it. The gap depends on the order: in r²SCAN+U and on the same k-points, another state, with opposed spins and no net moment, has a gap that is 0.05 eV wider. The list leaves out further states, from +2.8 up.", "The electrons with a U may settle in several states, and this is the lowest that a search found in this cell."]}}